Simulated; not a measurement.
{"material": "amorphous SiO₂/largely crystalline HfO₂ with an oxide layer of 75% P and 25% Sr", "family": "dipole layers between amorphous silica and largely crystalline hafnia", "design": {"dopant": "Sr", "codopant": "P", "share": 75}, "added_cations_1e14_per_cm2": {"P": 5.44, "Sr": 1.81}, "method": "Learned potentials made this structure. NEP89 quenched the two films, and PET-MAD relaxed them, and then, with every mass set to 25 u, melted the middle of the stack at 5000 K, held it at 3200 K for 4.5 ps, cooled it to 1400 K in 9 ps and then to 100 K, and relaxed it. r²SCAN at 500 eV (PAW, Γ point, dipole correction) then relaxed it for up to 12 steps, towards 0.12 eV/Å. Atoms tagged 0 stayed where the potentials put them, and those tagged 2 moved as one body. The undoped stacks' and crystalline oxides' values were calculated beforehand in the DFT code, with the same PAW files. A threshold shift is the vacuum step of a blank, which is the same stack with a layer of HfO₂, less this stack's. In trials with P alone, no chain of bonds joined the silica to the hafnia in 3 of 16 cells. The shift of such a cell is that of two separate faces with the oxide between them, and not of a bonded gate stack.", "check_against_measurements": "This method missed its check: for six elements, differences between mean shifts were 0.32 V off, where 0.25 was allowed and predicting no change gives 0.44. That supports a large change's direction, and not its size. The other quantities are unchecked. No measured shift was compared for P. Measured with Sr alone, in other stacks: the most negative of five caps of unknown dose (Kirsch et al., Applied Physics Letters, 2008), whose shifts were 0.25 to 0.6 V in size (Sivasubramani et al., VLSI Symposium 2007).", "limits": "There is no silicon channel, gate metal or fixed charge, and the layer was put at the interface by hand. The potentials have no explicit long-range electrostatics. PET-MAD's energies favour large dipoles more than r²SCAN's do, so it probably exaggerates differences between layers. The slab's free faces can set its gap. The melt's height is fixed by an assumed volume for each oxide, which the added thickness mostly repeats.", "note": "This is one small glass. Its step scatters from glass to glass by 0.6 to 1.2 V, depending on the layer, so only the mean of many is a prediction. A state's shares are as the DFT code divides it among the atoms, and another division would give other shares.", "zero_of_the_shifts": "The blank only adds HfO₂ to HfO₂, which should shift nothing, yet its vacuum step lies 0.26 ± 0.05 V from that of the stack with no layer, for an unknown cause. So the zero of these shifts is unsure by about that much, and those from the blank were mostly more negative than the measured ones.", "threshold_shift_of_all_cells_V": {"mean": -0.526, "standard_error": 0.096, "cells": 126, "mean_from_the_stack_with_no_layer": -0.262}, "r2SCAN": {"vacuum_step_hafnia_less_silica_eV": -1.34, "slab_gap_eV": 4.042, "highest_filled_state_shares": {"Si": 0.04, "O": 0.95, "Hf": 0.0, "P": 0.0, "Sr": 0.02}, "lowest_empty_state_shares": {"Si": 0.0, "O": 0.4, "Hf": 0.59, "P": 0.0, "Sr": 0.0}, "threshold_shift_V": -0.802, "largest_force_left_eV_per_angstrom": 0.473, "dopants": {"P": {"effective_coordination_number": 3.92, "oxygen_bond_angstrom": 1.538, "share_of_its_oxygens_on_Si": 0.26, "share_of_its_oxygens_on_Hf": 0.61}, "Sr": {"effective_coordination_number": 4.91, "oxygen_bond_angstrom": 2.521, "share_of_its_oxygens_on_Si": 0.3, "share_of_its_oxygens_on_Hf": 0.5}}, "Si_O_Si_bridges": 43, "oxygens_on_one_Si": 10, "O_O_bonds": 0}, "structure_from_the_learned_potentials": {"cell_angstrom": [10.5, 10.5, 30.0], "elements": "Si Si O O O Si O Si Si O O Si O O Si O O O O O O Si O O Si Si Si Si O O O Si O O O O Si O Si O O O O O Si O O O Si O O Si O Si O O Si O O O Si O Si O O O O O Si O Si O Hf O Hf O O O O O O O O O Hf Hf Hf Hf O O O O O O O Hf Hf Hf O O O O O Hf Hf O O O O Hf O Hf O O O Hf O Hf Hf O Hf O O Hf O O O O Hf Hf Hf O Hf O O O O O Hf O Hf O O O O O O P O O O O O P P P P P O O O O O O O Sr O O Sr", "tags": "1101001110111000010010110100001001100010000000110111110001011111001110111111111111212121212221121122212222212222121221221212122121211121211112221111111111111111111111111", "positions_angstrom": [[7.943, 4.54, 13.414], [5.742, 7.52, 9.51], [6.332, 1.3, 5.169], [6.07, 9.572, 14.476], [5.314, 8.679, 8.376], [4.929, 1.329, 6.022], [5.474, 1.382, 11.88], [8.448, 3.985, 10.587], [1.503, 1.934, 12.004], [9.841, 3.925, 6.896], [7.922, 2.566, 11.193], [7.112, 1.329, 11.88], [7.873, 5.657, 14.602], [1.359, 10.039, 5.415], [8.41, 9.022, 7.363], [3.289, 8.158, 5.596], [5.456, 6.79, 6.392], [10.018, 4.449, 10.682], [3.045, 9.826, 7.608], [9.927, 9.384, 6.934], [4.445, 6.591, 9.984], [8.284, 3.799, 7.357], [4.687, 4.122, 15.165], [1.349, 2.916, 13.295], [10.483, 0.13, 6.06], [10.423, 9.78, 12.393], [7.74, 1.018, 5.943], [6.879, 6.454, 7.086], [4.402, 2.863, 6.102], [0.426, 1.409, 6.931], [1.824, 3.118, 10.973], [3.821, 6.833, 6.375], [3.861, 0.31, 5.332], [5.725, 1.734, 15.065], [0.639, 4.343, 15.331], [8.003, 7.577, 6.758], [0.567, 2.962, 7.322], [3.082, 6.84, 7.853], [0.958, 4.052, 10.043], [7.867, 2.301, 6.93], [8.279, 9.181, 8.955], [9.19, 0.723, 5.189], [6.716, 6.516, 8.706], [3.444, 5.372, 5.748], [4.472, 10.071, 8.382], [1.948, 3.514, 6.748], [7.605, 1.012, 13.406], [4.271, 10.475, 9.943], [2.856, 9.693, 5.978], [9.36, 9.043, 11.35], [9.262, 3.601, 13.695], [3.36, 5.781, 9.03], [6.678, 8.136, 10.709], [0.162, 3.146, 14.315], [8.104, 3.951, 8.949], [0.556, 2.949, 8.94], [3.469, 4.04, 6.698], [10.017, 9.484, 13.889], [7.447, 10.14, 6.725], [7.383, 0.116, 10.88], [6.75, 0.449, 14.692], [2.887, 1.162, 11.89], [2.6, 9.359, 13.276], [7.872, 4.978, 11.832], [3.98, 4.497, 8.203], [5.157, 0.792, 7.556], [1.934, 5.32, 9.687], [4.038, 9.592, 12.501], [4.234, 0.398, 11.51], [7.414, 4.981, 6.662], [7.972, 9.184, 10.528], [0.225, 0.906, 11.958], [7.667, 6.352, 20.668], [1.227, 0.09, 16.572], [7.72, 1.082, 20.728], [7.561, 2.434, 19.189], [3.636, 6.665, 16.641], [7.589, 4.962, 18.79], [6.636, 3.576, 13.672], [0.302, 7.329, 19.072], [6.95, 3.595, 16.185], [6.069, 6.242, 16.911], [2.417, 9.491, 24.823], [5.832, 5.256, 20.742], [2.415, 2.807, 23.297], [2.543, 3.558, 19.129], [5.914, 8.056, 23.303], [9.508, 8.812, 19.422], [4.165, 6.652, 22.817], [9.291, 2.491, 21.165], [9.416, 9.487, 24.828], [7.664, 9.174, 23.01], [2.414, 1.431, 24.77], [5.791, 7.81, 21.125], [4.211, 10.02, 19.213], [4.167, 0.142, 24.394], [7.841, 5.298, 16.659], [9.245, 3.582, 19.384], [2.415, 6.681, 24.772], [0.665, 9.174, 23.007], [0.668, 6.654, 22.816], [6.041, 10.483, 20.864], [0.665, 3.924, 23.004], [5.915, 2.808, 23.297], [7.666, 0.14, 24.396], [2.413, 4.239, 24.824], [7.664, 6.654, 22.816], [2.295, 0.073, 21.108], [4.164, 1.403, 22.813], [7.666, 5.391, 24.396], [0.668, 1.402, 22.812], [9.415, 2.807, 23.297], [9.425, 5.227, 20.589], [5.916, 4.236, 24.826], [6.018, 2.566, 21.204], [4.165, 5.391, 24.398], [7.666, 1.403, 22.813], [5.855, 9.057, 19.364], [0.666, 5.39, 24.395], [9.416, 6.678, 24.77], [0.808, 1.245, 20.744], [4.166, 3.925, 23.009], [2.426, 7.62, 21.181], [9.415, 8.057, 23.301], [4.309, 2.486, 19.231], [4.168, 9.177, 23.006], [9.415, 1.427, 24.766], [0.656, 3.26, 19.688], [2.416, 8.057, 23.3], [4.044, 0.917, 20.654], [0.666, 0.142, 24.393], [9.455, 7.722, 21.207], [4.102, 6.542, 20.769], [0.744, 9.871, 18.849], [5.915, 9.485, 24.831], [1.99, 1.447, 18.636], [9.416, 4.237, 24.824], [2.532, 5.263, 20.259], [5.944, 3.641, 19.516], [9.541, 3.955, 17.267], [0.75, 6.416, 20.695], [5.916, 1.425, 24.764], [7.666, 3.925, 23.007], [5.912, 6.676, 24.772], [7.618, 10.345, 18.74], [2.536, 2.58, 21.09], [8.984, 9.015, 17.227], [7.666, 9.808, 17.239], [7.71, 7.756, 19.316], [0.19, 1.707, 15.115], [9.477, 10.468, 20.694], [1.444, 9.17, 12.156], [4.739, 7.192, 18.849], [0.828, 0.647, 18.026], [5.882, 3.284, 15.044], [0.239, 4.825, 16.748], [4.66, 6.209, 17.604], [1.655, 1.138, 15.4], [2.576, 2.138, 15.925], [2.703, 8.19, 14.333], [10.046, 1.424, 18.103], [1.44, 4.77, 17.644], [9.957, 6.144, 16.553], [6.37, 9.001, 17.234], [2.13, 0.219, 14.264], [5.008, 7.531, 14.714], [7.692, 0.381, 16.123], [4.457, 4.818, 18.29], [0.484, 8.273, 15.614]]}, "structure_after_r2SCAN": {"cell_angstrom": [10.5, 10.5, 30.0], "elements": "Si Si O O O Si O Si Si O O Si O O Si O O O O O O Si O O Si Si Si Si O O O Si O O O O Si O Si O O O O O Si O O O Si O O Si O Si O O Si O O O Si O Si O O O O O Si O Si O Hf O Hf O O O O O O O O O Hf Hf Hf Hf O O O O O O O Hf Hf Hf O O O O O Hf Hf O O O O Hf O Hf O O O Hf O Hf Hf O Hf O O Hf O O O O Hf Hf Hf O Hf O O O O O Hf O Hf O O O O O O P O O O O O P P P P P O O O O O O O Sr O O Sr", "tags": "1101001110111000010010110100001001100010000000110111110001011111001110111111111111212121212221121122212222212222121221221212122121211121211112221111111111111111111111111", "positions_angstrom": [[7.825, 4.366, 13.323], [5.736, 7.517, 9.506], [6.332, 1.3, 5.169], [6.172, 9.205, 14.096], [5.314, 8.679, 8.376], [4.929, 1.329, 6.022], [5.438, 1.413, 11.846], [8.411, 3.968, 10.563], [1.493, 2.013, 12.003], [9.841, 3.925, 6.896], [7.938, 2.52, 11.142], [7.072, 1.303, 11.793], [7.721, 5.387, 14.571], [1.359, 10.039, 5.415], [8.41, 9.022, 7.363], [3.289, 8.158, 5.596], [5.456, 6.79, 6.392], [9.958, 4.511, 10.637], [3.045, 9.826, 7.608], [9.927, 9.384, 6.934], [4.442, 6.582, 9.984], [8.284, 3.799, 7.357], [4.479, 3.576, 14.871], [1.417, 2.931, 13.358], [10.483, 0.13, 6.06], [10.359, 9.897, 12.41], [7.74, 1.018, 5.943], [6.879, 6.454, 7.086], [4.402, 2.863, 6.102], [0.426, 1.409, 6.931], [1.726, 3.268, 11.044], [3.821, 6.833, 6.375], [3.861, 0.31, 5.332], [5.672, 1.336, 14.794], [0.464, 4.371, 15.225], [8.003, 7.577, 6.758], [0.567, 2.962, 7.322], [3.082, 6.84, 7.853], [0.9, 4.112, 10.009], [7.867, 2.301, 6.93], [8.279, 9.181, 8.955], [9.19, 0.723, 5.189], [6.716, 6.516, 8.706], [3.444, 5.372, 5.748], [4.472, 10.071, 8.382], [1.948, 3.514, 6.748], [7.637, 0.803, 13.252], [4.255, 10.453, 9.936], [2.856, 9.693, 5.978], [9.281, 9.182, 11.379], [9.22, 3.506, 13.489], [3.353, 5.783, 9.025], [6.669, 8.126, 10.705], [0.094, 3.15, 14.202], [8.104, 3.951, 8.949], [0.556, 2.949, 8.94], [3.469, 4.04, 6.698], [9.994, 9.56, 13.905], [7.447, 10.14, 6.725], [7.237, 0.145, 10.702], [6.749, 0.099, 14.446], [2.848, 1.245, 11.726], [2.532, 9.506, 13.319], [7.753, 4.916, 11.777], [3.98, 4.497, 8.203], [5.157, 0.792, 7.556], [1.898, 5.356, 9.638], [3.956, 9.699, 12.533], [4.196, 0.436, 11.478], [7.414, 4.981, 6.662], [7.913, 9.219, 10.508], [0.182, 1.025, 11.994], [7.405, 5.546, 20.322], [0.974, -0.205, 16.191], [7.459, 0.245, 20.379], [7.277, 1.631, 18.871], [3.278, 6.026, 16.312], [7.286, 4.17, 18.555], [6.588, 3.298, 13.505], [0.17, 6.6, 18.933], [6.76, 3.222, 15.997], [5.707, 5.688, 16.655], [2.154, 8.585, 24.495], [5.546, 4.38, 20.438], [2.152, 1.901, 22.969], [2.253, 2.736, 18.563], [5.652, 7.15, 22.975], [9.244, 7.946, 19.068], [3.902, 5.747, 22.489], [9.059, 1.634, 20.812], [9.154, 8.582, 24.5], [7.402, 8.269, 22.682], [2.152, 0.525, 24.442], [5.596, 6.933, 20.769], [3.971, 9.252, 18.854], [3.904, -0.764, 24.067], [7.57, 4.958, 16.599], [8.989, 2.766, 19.014], [2.153, 5.776, 24.444], [0.403, 8.269, 22.679], [0.405, 5.748, 22.488], [5.789, 9.61, 20.564], [0.402, 3.019, 22.676], [5.652, 1.902, 22.969], [7.404, -0.765, 24.068], [2.15, 3.334, 24.496], [7.401, 5.749, 22.489], [2.0, -0.811, 20.725], [3.901, 0.498, 22.485], [7.403, 4.485, 24.068], [0.405, 0.497, 22.484], [9.153, 1.901, 22.969], [9.174, 4.398, 20.242], [5.654, 3.33, 24.498], [5.722, 1.678, 20.85], [3.902, 4.485, 24.07], [7.404, 0.497, 22.485], [5.573, 8.248, 19.054], [0.403, 4.485, 24.067], [9.153, 5.772, 24.442], [0.572, 0.479, 20.468], [3.903, 3.019, 22.681], [2.178, 6.692, 20.893], [9.153, 7.151, 22.973], [3.994, 1.687, 18.882], [3.906, 8.272, 22.678], [9.153, 0.521, 24.438], [0.426, 2.564, 19.314], [2.154, 7.152, 22.972], [3.746, 0.101, 20.331], [0.404, -0.764, 24.065], [9.026, 6.899, 20.866], [3.848, 5.637, 20.444], [0.316, 8.956, 18.025], [5.652, 8.579, 24.503], [1.616, 0.532, 18.483], [9.153, 3.332, 24.496], [2.361, 4.336, 19.932], [5.644, 2.812, 19.183], [9.344, 3.516, 16.994], [0.577, 5.432, 20.369], [5.654, 0.519, 24.436], [7.403, 3.019, 22.679], [5.65, 5.77, 24.444], [7.314, 9.545, 18.467], [2.249, 1.702, 20.794], [8.584, 8.306, 16.8], [7.35, 9.184, 16.919], [7.46, 6.851, 18.801], [0.097, 1.732, 15.043], [9.274, 9.625, 20.257], [1.392, 9.308, 12.181], [4.346, 6.44, 18.562], [0.455, -0.083, 17.683], [5.77, 2.894, 14.818], [-0.034, 4.561, 16.689], [4.281, 5.511, 17.269], [1.483, 1.101, 15.425], [2.209, 1.991, 16.373], [2.577, 8.354, 14.398], [9.717, 0.746, 17.866], [1.137, 4.42, 17.604], [9.627, 5.845, 16.639], [6.005, 8.449, 16.834], [2.236, 0.491, 14.24], [4.807, 7.442, 14.732], [7.461, -0.078, 15.993], [4.144, 4.078, 17.88], [0.274, 7.929, 15.404]]}, "run_times": ["melt and quench of 2 cells with the learned potential PET-MAD, 64 runs (169 atoms): 3,320 to 8,867 s each on 4 vCPUs (AMD EPYC).", "r²SCAN relaxation, 127 runs (169 atoms): 142 to 1,340 s each on 16 vCPUs (AMD EPYC, Intel Xeon).", "HSE06 single point, 4 runs (169 atoms): 420 to 1,516 s each on 16 vCPUs (AMD EPYC, Intel Xeon)."]}